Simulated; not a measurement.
{"formula": "Y3CuSiS7", "space_group": "P6_3", "property": "point defect", "of": {"defect": "Cr on Cu's site"}, "method": {"name": "HSE06 supercell at one k-point, with the atoms held where r²SCAN left them after a search in PBEsol, and corrected for its size", "program": "VASP 6.6.1, with our DFT code for the band gap and the permittivities, and pydefect 0.10.1 for the correction", "known_error": "Twelve levels of V to Ni in five semiconductors, none an oxide or halide, lay 0.2 eV too near the valence band on average and up to 0.75."}, "notes": ["Charges from +5 to −3 were calculated, in a supercell of 48 atoms whose images lie 9.9 Å apart. There, at one mean-value k-point, away from Γ, VASP relaxed 50 defect structures with PBEsol, and then, with r²SCAN, the best at each charge that the defect held. A relaxation stops, often at its first step in the second functional, once it is predicted to gain under 4 meV more in the first or 8 meV in the second, and that gain is counted. One that runs out of steps may have up to 50 meV left. The size correction (after Kumagai and Oba) uses a static permittivity of 14.5 to 17.0 by axis.", "Only the nearest neighbours are listed, so longer bonds may be left out.", "The remaining notes are on the crystal's structure and ground state.", "r²SCAN puts Cu's and Ag's filled d levels too high, so such a compound's gap is typically 0.6 to 1.1 eV too narrow, and can close."], "caution": "Some of these results are doubtful; see the notes after them.", "structure": {"cell": {"a": 9.887, "c": 5.704}, "sites": [["Y", "6c", 0.1291, 0.3574, 0], ["Cu", "2a", 0, 0, 0.4558], ["Si", "2b", "1/3", "2/3", 0.5892], ["S", "2b", "1/3", "2/3", 0.2209], ["S", "6c", 0.0941, 0.2565, 0.4713], ["S", "6c", 0.1072, 0.5835, 0.7375]], "relaxed_in": "r²SCAN", "starting_structure": "a calculated one from the Materials Project"}, "values": {"host_band_gap_eV": 2.75, "stable_charges": [2, 1, 0], "further_charges_may_be_stable": true, "transition_levels": [{"charges": "+2/+1", "above_valence_band_eV": 1.24, "below_conduction_band_eV": 1.51}, {"charges": "+1/0", "above_valence_band_eV": 1.81, "below_conduction_band_eV": 0.94}]}, "ground_state": {"method": "r²SCAN", "program": "our DFT code", "energy_above_hull_meV_per_atom": 0, "magnetic_order": "none"}, "notes_on_the_results": {"notes": ["VASP then ran HSE06 on seven of the defect's structures and on the perfect cell, with the atoms held. Those are the states that were stable in r²SCAN or might become so, with any other spin that lay lowest in PBEsol but that neither of the two could hold, and the hybrid hasn't tested any other charge. The valence-band top is the perfect cell's highest level, moved by r²SCAN's step from its k-point to the true top, and the gap of 2.7 eV is HSE06's by our DFT code.", "As the Fermi level rises through the gap, the defect's charge goes from +2 to +1, then 0. (+2/+1) lies 1.24 eV above the valence-band top and 1.51 eV below the conduction-band bottom. (+1/0) lies 1.81 eV above the valence-band top and 0.94 eV below the conduction-band bottom. No negative state was found to be stable in the gap.", "Counting from the valence-band top, the study from r²SCAN's energies, in the same gap, has (+2/+1) at 1.50 eV; (+1/0) at 1.76 eV.", "At a charge of +2, with three unpaired electrons and 92% of the atoms' spin on one Cr, it has 6 S at 2.38 to 2.58 Å and 1 Cu at 2.53 Å, where Cu had 3 S at 2.22 Å, and lies 1.2 Å off the site, and one Cu atom has moved 0.9 Å away from the defect's site. At a charge of +1, with four unpaired electrons and 94% of the atoms' spin on one Cr, it has 5 S at 2.40 to 2.63 Å and 1 Cu at 2.51 Å, where Cu had 3 S at 2.22 Å, and lies 1.0 Å off the site. At a charge of 0, with five unpaired electrons and 88% of the atoms' spin on one Cr, it has 3 S at 2.34 Å and 1 Cu at 2.69 Å, where Cu had 3 S at 2.22 Å and 1 Cu at 2.85 Å, and lies 0.3 Å off the site.", "In HSE06 some of the charge is in a band at a charge of −1 and −2, so those are left out.", "Where Cr has a partly filled d or f shell, its levels are less sure, since its structures and spins come from semilocal functionals, and a hybrid too can misplace such a shell. At a charge of +4 a state with one unpaired electron lay lowest in PBEsol, but had some of its charge in a band. So the one that was kept, with five unpaired electrons, may be an excited state, and that charge more stable than it seems.", "These further numbers aren't settled. States at a charge of +5 and +4 aren't counted, since a carrier is held only weakly or loosely, and a distortion that wasn't calculated might trap it. If they are counted, then by HSE06's own states, at +5, +4, +2, +1, 0, −1 and −2, the uncounted state at a charge of +5 misses being stable by 1.71 eV, and the uncounted state at a charge of +4 misses being stable by 1.60 eV. The energy of so spread a hole depends on the cell. At its one k-point, the perfect crystal's highest filled level lies 0.14 eV below the valence-band top, and the hole gains up to 0.14 eV by exchange with itself.", "HSE06 often makes so wide a gap too narrow, by a few tenths of an eV or, in the widest, by over 2 eV, so levels may lie further from one edge or both than is given, and one just inside the true gap may be missed."]}, "run_times": {"this_property": ["Our DFT code, r²SCAN single point (24 atoms, 36 k-points): 24 s on 4 vCPUs (Intel Xeon).", "Our DFT code, HSE06 single point with band energies (24 atoms, 36 k-points, bands at 2 k-points): 3.7 min on 16 vCPUs (Intel Xeon).", "Our DFT code, r²SCAN single point with band energies (24 atoms, 45 k-points, bands at 4 k-points): 35 s on 4 vCPUs (Intel Xeon).", "Our DFT code, r²SCAN DFPT Γ-point phonons, permittivity and Born charges with their ground state (24 atoms, 45 k-points, further k-points of its own for the field's response): 1.9 min on 16 vCPUs (AMD EPYC).", "pydefect, finite-size charge corrections, 65 runs: 1 to 4 s each on 4 vCPUs, summing to 2.8 min.", "Its runs, timed or not, include those on the perfect crystal, and the semilocal search for the defect's structures."]}}